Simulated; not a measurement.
{"defect": "a vacancy of Ta", "place": "in the electrode's outer plane at interface 1", "stack": "amorphous Al₂O₃ between TaN(001) electrodes with 4.8 more O per nm²", "series": ["The electrode's outermost Ta site at interface 1, in a stack of amorphous Al₂O₃ between TaN(001) electrodes with 4.8 more O per nm², by what takes it", "A vacancy of Ta, in a stack of amorphous Al₂O₃ between TaN(001) electrodes with 4.8 more O per nm², by its depth"], "model": "The clean cell has 327 atoms and an area of 126 Å², with sides of 11.2 and 11.2 Å. It repeats the electrode and the oxide with no vacuum, so it's a shorted capacitor with two interfaces, whose outer planes of metal are 19.5 Å apart. The electrode is 5 atomic planes of stoichiometric rock-salt TaN(001). It has r²SCAN's lattice. The oxide has 6 O atoms beyond its formula for each interface. So thin a glass lies partly in layers along the electrodes. In r²SCAN this glass's bands lie about 0.4 eV higher in its middle than near its faces, which a charged defect feels, and which the given edges average out. The learned potential PET-MAD melted the oxide and cooled it over 19 ps to its bulk's density, with springs that kept the electrode whole and the layers from mixing. r²SCAN took the lowest of 3 such stacks, tried 28 local disturbances on it (none of the last round lowered it by over 0.06 eV), and relaxed its atoms and period. It is one model, and a real interface has many structures. A barrier comes from a straight line through the oxide's inner potentials, extended towards the metal, though in a glass they can bend. ", "method": "Plane-wave PAW DFT, with waves that fade out about a cutoff of 510 eV and end at 561, a shifted 2×2×1 k-mesh and 0.2 eV of Gaussian smearing, extrapolated to none. The meta-GGA r²SCAN relaxed all the atoms. The screened hybrid HSE06, the meta-GGA LAK and the GGA PBEsol are single points on its structures. Each functional's last run had a search for lower electronic states, and a free spin unless a note says otherwise. A hybrid gives the oxide the widest gap of these, and is the least suited to the metal. The learned potential PET-MAD relaxed 24 starts at this site. r²SCAN relaxed 3 of the resulting forms. Before r²SCAN's lowest form was chosen, another learned potential relaxed 64 distortions of the best so far, which gave no new form to try. The lattice is the clean stack's. Every formation energy includes r²SCAN's step to a 4×4×1 mesh, which is −0.03 eV. The oxide's band edges are its bulk's in the same functional, lined up by the potential at its inner atoms. A glass's lie in the tails of its bands. The cell is neutral, so any charge on the defect comes from the electrodes, whose Fermi level sets it. Every value is for this cell's 8.0 × 10¹³ defects per cm², with no correction to a lone defect. Inside the oxide that density favours smaller charges, lowers a positive defect's levels and raises a negative one's. No value has vibrations or temperature.", "known_errors": "Against 10 measured barriers for electrons, in stacks with stoichiometric interfaces, HSE06 was 1.34 eV off on average (42% of their size), mostly too low. That failed our check, as it did no better between like cases than predicting no change. Against 8 measured barriers for electrons, in stacks with oxidised interfaces, HSE06 was 0.80 eV off on average (25% of their size), mostly too low. That failed our check, as it did no better between like cases than predicting no change. A defect's shift of the barrier had the measured sign in 9 of 9 cases in HSE06, as a median over sites, though 7 of those medians were under 0.1 eV. No formation energy or size of a shift was checked. Where this model's barriers differ from a real gate's, a defect inside the oxide can take another charge there, and its energy differs by about its charge times that. In r²SCAN, doubling the cell's area (at one k-point) lowered the formation energies of charged defects inside the oxide by 0.07 to 0.21 eV in HfO₂ (four cases, averaging 3.5% of their mean size) and by 0.4 to 0.5 eV in SiO₂ (three, 23%). It moved two in amorphous Al₂O₃ by −0.1 and +0.7 eV, the second of which had rebuilt the small cell's glass, and two at an interface by up to 0.06 eV. A harder search, from other random starts, agreed within 0.02 eV in 22 of 23 sampled cases, and lowered one O vacancy in a glass by 1.4 eV (23%). Both used only PET-MAD. Further starts from another learned potential lowered 5 of 50 cases by over 0.1 eV, by a median of 0.4 eV (19%) and up to 4.8, and the method says whether this case had those. No search annealed, so a lower form can still be missed, above all in a glass.", "conventions": "A formation energy exchanges atoms with bcc Ta. A solid element has its r²SCAN structure and no spin, and a hybrid's energy for a metal is a doubtful zero. Edges and peaks count from the Fermi level, and the near atoms' places from the defect, with z rising through the oxide from interface 1 to 2. The barrier runs from the Fermi level to the oxide's conduction edge. The bands' shift fades towards a far electrode because the two are shorted. The barrier's shift follows that of the bands back to the nearer interface, and a positive one raises the electrode's effective work function.", "the_site_in_the_clean_stack_in_r²SCAN": [{"atom": "Ta130", "bonds_angstrom": ["N 2.06", "O 2.12", "N 2.14", "N 2.14", "N 2.24", "N 2.39"], "bader_charge": 2.2}], "formation_energy_eV": {"HSE06": 1.31, "LAK": 0.29, "r²SCAN": 1.05}, "shift_of_that_barrier_eV": {"HSE06": 0.23, "LAK": 0.23, "r²SCAN": 0.24, "PBEsol": 0.25}, "agreement_of_the_functionals": {"formation_energy": "the same sign in all, with a spread of 1.24 eV, or 119% of its mean size", "shift_of_the_barrier": "the same sign in all, with a spread of 0.02 eV, or 8% of its mean size"}, "relaxed_structure": {"r²SCAN": {"bonds_angstrom": {"N127": {"Ta129": 2.09, "Ta119": 2.1, "Ta128": 2.16, "Ta104": 2.18}, "O235": {"Al310": 1.75, "Al253": 1.75, "Al241": 2.06}, "N111": {"Ta123": 2.04, "Ta129": 2.1, "Ta93": 2.16, "Ta116": 2.23}, "N103": {"Ta104": 2.06, "Ta81": 2.07, "Ta97": 2.07, "Ta93": 2.12, "Ta78": 2.32}, "N115": {"Ta109": 2.1, "Ta97": 2.14, "Ta126": 2.15, "Ta119": 2.21}, "N105": {"Ta123": 2.03, "Ta109": 2.07, "Ta81": 2.15, "Ta110": 2.28}}, "distances_across_the_vacancy_angstrom": {"N127–O235": {"now": 3.31, "clean": 2.81}, "N103–N105": {"now": 2.95, "clean": 2.94}, "O235–N111": {"now": 2.89, "clean": 2.95}, "N103–N115": {"now": 2.91, "clean": 2.97}, "N127–N115": {"clean": 3.1}, "N111–N105": {"now": 3.26, "clean": 3.1}}, "new_bonds_between_host_atoms_angstrom": {"O235–Al241": 2.06}, "largest_move_of_a_host_atom_angstrom": {"within 5 Å": 0.56, "beyond": 0.29}, "near_atoms_angstrom": {"N103": [-0.17, -0.22, -1.84], "N127": [2.02, 0.36, 0.04], "N111": [-0.61, 2.11, 0.04], "N115": [0.28, -2.42, 0.01], "O235": [-0.29, 0.48, 2.4], "N105": [-2.43, -0.59, 0.03], "Ta129": [1.47, 2.37, 0.19], "Ta104": [1.81, 0.26, -2.13], "Ta93": [-0.55, 1.85, -2.1], "Ta119": [2.35, -1.7, 0.32], "Ta123": [-2.54, 1.44, 0.08], "Ta81": [-2.21, -0.5, -2.1], "Ta97": [0.25, -2.23, -2.12], "Ta109": [-1.79, -2.54, 0.35], "Al253": [-0.81, -1.02, 3.14], "O293": [-1.62, -2.21, 2.14], "O192": [2.29, -1.73, 2.13], "Al310": [0.99, 1.35, 3.21], "Al241": [-1.74, 1.64, 3.29], "Ta78": [-0.15, -0.11, -4.15], "Ta128": [4.13, 0.8, 0.16], "Ta116": [-1.04, 4.3, 0.14], "Ta126": [0.66, -4.52, 0.31], "Ta110": [-4.65, -1.1, 0.13]}}}, "other_minima_without_the_electronic_search": {"r²SCAN": [{"eV_higher": 0.47}]}, "electrons": {"HSE06": {"bader_charges": {"N127": -1.7, "O235": -1.7, "N111": -1.68, "N103": -1.77, "N115": -1.7, "N105": -1.67}, "their_changes_from_the_clean_stack": {"N127": 0.08, "O235": -0.08, "N111": 0.1, "N103": 0.08, "N115": 0.1, "N105": 0.11}, "spin_on_the_near_atoms_muB": 0.0, "shift_of_the_oxide's_bands_eV_by_distance_from_that_interface": {"4 Å": 0.18, "7 Å": 0.15, "10 Å": 0.12, "13 Å": 0.06, "15 Å": 0.04}}, "LAK": {"bader_charges": {"N127": -1.75, "O235": -1.72, "N111": -1.73, "N103": -1.87, "N115": -1.75, "N105": -1.72}, "their_changes_from_the_clean_stack": {"N127": 0.09, "O235": -0.08, "N111": 0.11, "N103": 0.06, "N115": 0.11, "N105": 0.12}, "spin_on_the_near_atoms_muB": 0.0, "shift_of_the_oxide's_bands_eV_by_distance_from_that_interface": {"4 Å": 0.17, "7 Å": 0.15, "10 Å": 0.12, "13 Å": 0.06, "15 Å": 0.05}}, "r²SCAN": {"bader_charges": {"N127": -1.67, "O235": -1.71, "N111": -1.65, "N103": -1.74, "N115": -1.68, "N105": -1.64}, "their_changes_from_the_clean_stack": {"N127": 0.08, "O235": -0.09, "N111": 0.1, "N103": 0.09, "N115": 0.1, "N105": 0.12}, "spin_on_the_near_atoms_muB": 0.0, "shift_of_the_oxide's_bands_eV_by_distance_from_that_interface": {"4 Å": 0.19, "7 Å": 0.15, "10 Å": 0.12, "13 Å": 0.07, "15 Å": 0.05}}, "PBEsol": {"bader_charges": {"N127": -1.58, "O235": -1.67, "N111": -1.56, "N103": -1.64, "N115": -1.58, "N105": -1.55}, "their_changes_from_the_clean_stack": {"N127": 0.08, "O235": -0.09, "N111": 0.1, "N103": 0.1, "N115": 0.1, "N105": 0.11}, "spin_on_the_near_atoms_muB": 0.0, "shift_of_the_oxide's_bands_eV_by_distance_from_that_interface": {"4 Å": 0.2, "7 Å": 0.16, "10 Å": 0.13, "13 Å": 0.07, "15 Å": 0.05}}}, "run_times": ["search of the defect's forms with the learned potential PET-MAD (326 atoms): 518 s on 16 vCPUs (AMD EPYC).", "relaxation with r²SCAN, 4 runs (326 to 327 atoms): 197 to 2,858 s each on 16 vCPUs (AMD EPYC, Intel Xeon).", "single point with r²SCAN, 3 runs (326 to 327 atoms): 277 to 2,443 s each on 32 vCPUs (AMD EPYC, AMD EPYC 9755).", "relaxations with a learned potential, and not DFT (326 atoms): 14 s on one shared H100.", "single point with r²SCAN (326 atoms): 21 s on one H100.", "relaxation with r²SCAN (327 atoms): 33 s on one H100.", "single point with HSE06 (327 atoms): 200 s on one H200.", "single point with HSE06 (326 atoms): 292 s on one H100.", "single point with LAK (327 atoms): 797 s on 32 vCPUs (AMD EPYC).", "single point with LAK (326 atoms): 74 s on one H100.", "single point with PBEsol (327 atoms): 501 s on 32 vCPUs (AMD EPYC).", "single point with PBEsol (326 atoms): 49 s on one H100."]}